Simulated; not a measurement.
{"material": "amorphous Al₃O₃N", "defect": "O vacancy", "method": "These results are calculated by density functional theory, in the hybrid HSE06 unless a key names another functional. The film is modelled by 6 periodic cells, with no surface, which were chosen from 12 for a low energy and a wide gap. First the learned potential PET-MAD-S 1.6 quenched them from the melt at about 60 K/ps, with springs to keep hot anions from pairing. r²SCAN then aged each by keeping whichever of over 100 local disturbances lowered it, and r²SCAN+rVV10 relaxed it to zero stress. Plain r²SCAN then relaxed its atoms once more. Each site is a random O atom of a cell. The film only relaxes about the defect, and isn't melted or annealed with it. The search can move the defect by a bond or more, and to another place at each charge. Our plane-wave PAW DFT code relaxed each charge at fixed volume and spin, first in r²SCAN (500 eV) from distorted starts and from the neighbouring charges' structures, and then in HSE06 (450 eV) from the best of those, at the k-point (¼, ¼, ¼), with Γ too for the band edges. Spin–orbit coupling and zero-point motion are left out. Charged cells have Kumagai and Oba's correction, and vertical levels that of Gake et al., both in our own code, with the film's dielectric constants from perturbation theory in r²SCAN, at Γ in one to three of its cells.", "known_error": "In our tests, mostly on vacancies, H and main-group guests in oxides and nitrides, a site's thermodynamic level in HSE06 moved by 0.05 eV in VASP at the same structures (root mean square), by 0.2 in a cell four times as large, and by 0.2 with 60% more starts, which moved a mean of six sites by 0.1. Most hardly moved, and a few by 1 eV or more. Those starts moved HSE06's vertical levels by 0.4 eV, and formation energies in both HSE06 and r²SCAN by 0.2, apart from two sites in Si₃N₄. Where we compared them, HSE06's gaps of such cells lay from about 1.5 eV under measured ones (SiO₂ and AlN) to about 1 over (Nb₂O₅), so whether a level near an edge is in a real film's gap isn't settled.", "check_against_measurements": "We found no measured level of an identified defect in an amorphous nitride. In HSE06, eleven vertical levels in amorphous oxides were 0.9 eV from measured absorption, photoemission and detrapping energies (root mean square), which misses our bar of 0.6, though an absorption also has the attraction that these leave out. The error in a change was 1.2 eV, against 2.1 for predicting none. HSE06's thermodynamic levels in two silicate glasses failed against redox potentials in melts: under 80% of pairs were in order, and changes were worse than predicting none. A melt compensates each charge and these cells don't, and the errors follow the defect's charge, by about 1 eV for each unit.", "definitions": "A level is the Fermi level at which two relaxed charges are equal in energy, whatever barrier lies between them. A vertical level keeps the atoms of its first charge, and has no attraction between electron and hole. Each method's edges are its own highest filled and lowest empty levels of the same cell with nothing added. They can be tail states, and they and the film's own traps can lie on the miscoordinated atoms that a fast quench leaves. U is the level at which a charge gains an electron less that at which it loses one. It is given only at sites where every carrier is on or beside the defect, so its mean needn't be the difference of the mean levels. A carrier counts as spread if under about half of it lies in a sphere of 15 atoms' volume. So small a cell can't hold a shallow, hydrogen-like state. A state with no unpaired electron is spin-restricted. Each method has its own state of each charge, which is the lowest that it found, except that one with a spread carrier has to be 0.7 eV lower to count, and one with a carrier trapped elsewhere 0.5 eV. Charges that weren't tried can be lower, as the film itself can trap further carriers. A bond is any contact within 0.45 Å of the covalent radii's sum that no third atom bridges at over 80°. Formation energies have the Fermi level at the method's own valence edge, and exchange atoms with O₂ molecules. They leave out what the glass itself gained, where undoing the defect shows a gain. That as first relaxed is of the vacancy where it was made, with no search. An atom's spin or share is that in its Voronoi cell.", "charges_tried": ["+2", "+1", "0", "−1", "−2"], "site": "4 of 6", "place_angstrom": [10.4, 6.51, 8.54], "bonds_of_the_O_that_was_there_in_r2scan": "Al at 1.77, Al at 1.78, Al at 1.81 Å", "the_host_cells_atoms_by_number_of_bonds_in_r2scan": {"Al": {"4": 29, "5": 16, "6": 3}, "N": {"4": 16}, "O": {"2": 1, "3": 42, "4": 5}}, "structure_before_relaxing_made_from_the_r2scan_host": {"lattice_angstrom": [[10.867, 0.032, 0.323], [0.03, 10.801, -0.168], [0.323, -0.176, 10.201]], "positions_angstrom": {"Al1": [8.42, 8.91, 3.01], "Al2": [0.63, 2.0, 0.18], "Al3": [10.52, 3.15, 3.04], "Al4": [3.74, 2.81, 6.39], "Al5": [0.48, 2.15, 5.44], "Al6": [8.41, 2.18, 0.56], "Al7": [3.02, 9.29, 7.43], "Al8": [0.79, 8.42, 1.9], "Al9": [9.64, 0.37, 3.91], "Al10": [4.62, 0.62, 4.37], "Al11": [5.89, 6.24, 8.7], "Al12": [7.12, 0.66, 9.19], "Al13": [9.98, 8.2, 4.77], "Al14": [3.56, 6.54, 3.0], "Al15": [8.2, 8.59, 8.22], "Al16": [5.69, 3.24, 8.76], "Al17": [5.46, 9.63, 2.67], "Al18": [10.38, 7.27, 10.14], "Al19": [1.35, 10.23, -0.14], "Al20": [2.68, 3.59, 2.05], "Al21": [4.5, 5.79, 6.05], "Al22": [10.77, 0.24, 8.13], "Al23": [1.92, 7.55, 5.52], "Al24": [1.2, 6.35, 7.61], "Al25": [5.73, 9.75, 7.4], "Al26": [9.29, 10.25, 0.43], "Al27": [5.04, 4.09, 3.75], "Al28": [6.62, 2.37, 5.86], "Al29": [2.7, 4.02, 9.02], "Al30": [7.94, 3.29, 3.18], "Al31": [1.66, 10.26, 5.07], "Al32": [8.18, 10.51, 6.19], "Al33": [10.55, 4.17, 10.3], "Al34": [7.48, 7.21, 5.86], "Al35": [1.64, 0.78, 2.92], "Al36": [6.42, 7.04, 2.78], "Al37": [2.02, 4.36, 4.89], "Al38": [6.06, 8.9, 0.35], "Al39": [4.64, 8.32, 5.11], "Al40": [8.88, 5.59, 8.17], "Al41": [1.63, 6.01, 0.58], "Al42": [3.98, 1.18, 9.07], "Al43": [7.18, 4.75, 0.64], "Al44": [5.55, 2.03, 1.54], "Al45": [8.78, 2.62, 7.37], "Al46": [3.51, 8.38, 0.39], "Al47": [9.34, 6.14, 2.41], "Al48": [10.34, 5.14, 5.7], "N49": [0.23, 3.69, 4.44], "N50": [5.63, 1.62, 9.89], "N51": [10.05, 7.76, 2.96], "N52": [3.91, 2.9, 8.22], "N53": [7.1, 3.12, 1.54], "N54": [10.97, 0.22, 9.98], "N55": [10.61, 5.93, 0.98], "N56": [6.92, 8.76, 1.93], "N57": [2.43, 7.35, 1.59], "N58": [1.17, 5.76, 5.88], "N59": [7.54, 6.77, 7.94], "N60": [4.01, 4.24, 5.27], "N61": [8.91, 9.77, 4.66], "N62": [9.94, 2.92, 1.15], "N63": [0.44, 0.64, 4.34], "N64": [1.34, 2.36, 2.03], "O65": [7.81, 0.49, 0.48], "O66": [2.09, 2.67, 5.9], "O67": [2.11, 5.72, 8.95], "O68": [8.9, 4.61, 9.66], "O69": [4.2, 10.71, 7.72], "O70": [7.63, 6.11, 1.67], "O71": [6.78, 3.27, 7.34], "O72": [4.57, 9.62, 1.08], "O73": [3.02, 9.17, 5.45], "O74": [9.3, 10.03, 7.61], "O75": [9.11, 2.01, 3.49], "O76": [2.49, 4.97, 3.18], "O77": [5.52, 0.72, 2.81], "O78": [7.65, 7.43, 4.01], "O79": [5.82, 6.76, 5.47], "O80": [5.45, 9.88, 4.54], "O81": [2.95, 9.04, 9.32], "O82": [6.18, 4.7, 9.68], "O83": [9.08, 8.48, 9.84], "O84": [1.08, 3.29, 9.18], "O85": [6.74, 9.51, 9.01], "O86": [9.31, 4.34, 6.97], "O87": [0.32, 8.61, 0.16], "O88": [7.3, 8.9, 6.58], "O89": [1.45, 10.5, 6.86], "O90": [1.86, 7.89, 7.26], "O91": [5.19, 5.62, 2.85], "O92": [9.16, 4.6, 3.26], "O93": [9.42, 10.27, 2.18], "O94": [5.35, 7.35, 9.99], "O95": [3.42, 6.83, 4.88], "O96": [2.98, 11.21, 3.88], "O97": [8.21, 1.59, 5.94], "O98": [1.47, 10.12, 1.73], "O99": [6.74, 0.4, 7.42], "O100": [2.67, 4.52, 0.56], "O101": [4.75, 7.98, 3.2], "O102": [4.67, 8.42, 7.0], "O103": [4.6, 5.6, 7.75], "O104": [4.98, 1.72, 5.66], "O105": [6.62, 3.4, 4.35], "O106": [4.33, 3.03, 2.46], "O107": [2.53, 0.9, 10.01], "O108": [0.8, 8.6, 4.63], "O109": [8.37, 2.02, 8.99], "O110": [9.38, 6.77, 5.74], "O111": [10.42, 1.8, 7.26]}}, "gap_in_hse06_ev": 4.61, "gap_in_r2scan_ev": 3.72, "levels": [{"charges": "+2/+1", "above_valence_edge_in_hse06_ev": 2.92, "below_conduction_edge_in_hse06_ev": 1.68, "above_valence_edge_in_r2scan_ev": 2.11}, {"charges": "+1/0", "above_valence_edge_in_hse06_ev": 1.72, "below_conduction_edge_in_hse06_ev": 2.88, "above_valence_edge_in_r2scan_ev": 1.16}, {"charges": "0/−1", "above_valence_edge_in_hse06_ev": 4.52, "below_conduction_edge_in_hse06_ev": 0.09, "above_valence_edge_in_r2scan_ev": 3.8}, {"charges": "−1/−2", "above_valence_edge_in_hse06_ev": 5.0, "below_conduction_edge_in_hse06_ev": -0.39, "above_valence_edge_in_r2scan_ev": 4.37, "notes_on_hse06": ["Here it lies above the conduction edge, so charge −2 is at best metastable."]}, {"charges": "+2/0", "above_valence_edge_in_hse06_ev": 2.32, "below_conduction_edge_in_hse06_ev": 2.28, "above_valence_edge_in_r2scan_ev": 1.64}], "vertical_levels": [{"from_charge": "+1", "to_charge": "+2", "above_valence_edge_in_hse06_ev": -0.34, "below_conduction_edge_in_hse06_ev": 4.95, "notes_on_hse06": ["Here it lies within the valence band."]}, {"from_charge": "+1", "to_charge": "0", "above_valence_edge_in_hse06_ev": 3.31, "below_conduction_edge_in_hse06_ev": 1.3}, {"from_charge": "0", "to_charge": "+1", "above_valence_edge_in_hse06_ev": -0.21, "below_conduction_edge_in_hse06_ev": 4.82, "notes_on_hse06": ["Here it lies within the valence band."]}, {"from_charge": "−1", "to_charge": "0", "above_valence_edge_in_hse06_ev": 3.27, "below_conduction_edge_in_hse06_ev": 1.33}, {"from_charge": "−2", "to_charge": "−1", "above_valence_edge_in_hse06_ev": 3.85, "below_conduction_edge_in_hse06_ev": 0.75}], "u_by_charge_in_hse06_ev": {"+1": -1.2, "0": 2.8, "−1": 0.48}, "neutral_formation_energy_as_first_relaxed_in_hse06_ev": 6.45, "neutral_formation_energy_as_first_relaxed_in_r2scan_ev": 6.73, "states_in_hse06": [{"charge": "+2", "unpaired_electrons": 0, "lowest_of_the_charges_tried_at_fermi_levels": "below 2.32 eV", "formation_energy_in_hse06_ev": 1.8, "formation_energy_in_r2scan_ev": 3.46, "correction_included_in_hse06_ev": 0.44, "unpaired_electrons_tried_in_either_method": [0], "starts": {"HSE06": 1, "r²SCAN": 10}, "largest_force_ev_per_angstrom": 0.018, "relaxed_positions_of_atoms_that_moved_over_0.15_angstrom": {"Al1": [8.36, 9.04, 2.92], "Al8": [0.9, 8.42, 2.19], "Al10": [4.78, 0.75, 4.37], "Al11": [5.65, 6.34, 8.61], "Al13": [9.78, 7.99, 4.54], "Al18": [10.29, 7.47, 10.86], "Al21": [4.51, 5.82, 5.86], "Al22": [10.9, 0.12, 8.14], "Al23": [1.82, 7.57, 5.36], "Al24": [2.29, 6.31, 7.52], "Al28": [6.72, 2.52, 5.92], "Al29": [2.56, 3.9, 9.11], "Al31": [1.95, 10.6, 5.12], "Al39": [4.51, 8.4, 4.99], "Al40": [7.99, 4.92, 8.06], "Al43": [7.04, 4.78, 0.68], "Al45": [9.09, 2.46, 7.38], "Al47": [9.22, 6.01, 2.39], "Al48": [10.45, 5.16, 5.96], "N51": [9.82, 7.76, 2.61], "N58": [1.34, 5.72, 6.04], "N59": [7.39, 6.64, 7.86], "O68": [8.73, 4.58, 9.67], "O71": [6.72, 3.6, 7.39], "O73": [2.82, 9.13, 5.02], "O82": [6.08, 4.78, 9.6], "O86": [9.32, 4.24, 7.09], "O87": [0.45, 8.64, 0.35], "O89": [1.66, 10.52, 6.89], "O90": [1.98, 7.96, 7.13], "O96": [3.1, 11.5, 3.96], "O98": [1.61, 10.13, 1.85], "O102": [4.59, 8.57, 6.82], "O103": [4.18, 5.98, 7.59], "O104": [5.12, 1.76, 5.75], "O108": [0.7, 8.07, 4.08], "O111": [10.62, 1.67, 7.26]}}, {"charge": "+1", "unpaired_electrons": 1, "carriers": "on or beside the defect", "formation_energy_in_hse06_ev": 4.73, "formation_energy_in_r2scan_ev": 5.57, "correction_included_in_hse06_ev": 0.11, "shortest_new_or_shortened_unbridged_contacts_between_the_films_cations": ["Al18–Al24 at 2.81 Å"], "atoms_with_most_spin": [{"atom": "Al18", "spin": 0.34, "from_where_the_vacancy_was_made_angstrom": 1.7, "bonds": "O at 1.74, O at 1.77, N at 1.88, Al at 2.81 Å"}, {"atom": "Al24", "spin": 0.32, "from_where_the_vacancy_was_made_angstrom": 1.8, "bonds": "O at 1.70, O at 1.72, N at 1.82, Al at 2.81 Å"}], "unpaired_electrons_tried_in_either_method": [1], "starts": {"HSE06": 1, "r²SCAN": 20}, "largest_force_ev_per_angstrom": 0.034, "relaxed_positions_of_atoms_that_moved_over_0.15_angstrom": {"Al11": [5.75, 6.36, 8.64], "Al28": [6.68, 2.52, 5.88], "Al40": [7.99, 4.93, 8.07], "Al45": [9.02, 2.47, 7.34], "N59": [7.45, 6.67, 7.85], "O71": [6.76, 3.53, 7.38], "O111": [10.57, 1.7, 7.24]}}, {"charge": "0", "unpaired_electrons": 0, "carriers": "on or beside the defect", "lowest_of_the_charges_tried_at_fermi_levels": "above 2.32 eV and below 4.52 eV", "formation_energy_in_hse06_ev": 6.45, "formation_energy_in_r2scan_ev": 6.73, "shortest_new_or_shortened_unbridged_contacts_between_the_films_cations": ["Al18–Al24 at 2.68 Å", "Al18–Al40 at 2.86 Å"], "unpaired_electrons_tried_in_either_method": [0, 2], "starts": {"HSE06": 1, "r²SCAN": 29}, "largest_force_ev_per_angstrom": 0.046}, {"charge": "−1", "unpaired_electrons": 1, "carriers": "on or beside the defect", "lowest_of_the_charges_tried_at_fermi_levels": "above 4.52 eV", "formation_energy_in_hse06_ev": 10.97, "formation_energy_in_r2scan_ev": 10.53, "correction_included_in_hse06_ev": 0.27, "shortest_new_or_shortened_unbridged_contacts_between_the_films_cations": ["Al18–Al24 at 2.54 Å"], "atoms_with_most_spin": [{"atom": "Al18", "spin": 0.22, "from_where_the_vacancy_was_made_angstrom": 1.6, "bonds": "O at 1.77, O at 1.82, N at 1.97, Al at 2.54 Å"}, {"atom": "Al24", "spin": 0.2, "from_where_the_vacancy_was_made_angstrom": 1.5, "bonds": "O at 1.78, O at 1.80, N at 1.90, Al at 2.54 Å"}, {"atom": "Al40", "spin": 0.15, "from_where_the_vacancy_was_made_angstrom": 1.7, "bonds": "O at 1.80, O at 1.80, N at 1.86 Å"}], "unpaired_electrons_tried_in_either_method": [1], "starts": {"HSE06": 1, "r²SCAN": 21}, "largest_force_ev_per_angstrom": 0.045, "relaxed_positions_of_atoms_that_moved_over_0.15_angstrom": {"Al18": [10.5, 7.35, 9.93], "Al24": [0.98, 6.38, 7.67], "Al40": [9.03, 5.56, 8.14], "O86": [9.18, 4.3, 6.85], "O87": [0.19, 8.78, 0.25]}}, {"charge": "−2", "unpaired_electrons": 0, "carriers": "on or beside the defect", "formation_energy_in_hse06_ev": 15.96, "formation_energy_in_r2scan_ev": 14.9, "correction_included_in_hse06_ev": 0.95, "shortest_new_or_shortened_unbridged_contacts_between_the_films_cations": ["Al18–Al24 at 2.51 Å", "Al24–Al40 at 2.80 Å"], "unpaired_electrons_tried_in_either_method": [0], "starts": {"HSE06": 1, "r²SCAN": 18}, "largest_force_ev_per_angstrom": 0.017, "relaxed_positions_of_atoms_that_moved_over_0.15_angstrom": {"Al18": [10.49, 7.44, 9.87], "Al24": [0.89, 6.32, 7.67], "Al33": [10.59, 4.26, 10.0], "Al40": [9.1, 5.47, 8.14], "N55": [10.6, 6.02, 0.84], "N62": [9.98, 3.04, 1.06], "O86": [9.05, 4.27, 6.74], "O87": [0.18, 8.82, 0.26]}}]}